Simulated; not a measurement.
{"formula": "MgTi3Ni4", "space_group": "R-3m", "property": "relaxed structure and formation energy", "method": {"name": "r²SCAN", "program": "dft", "known_error": "On magnetic metals in our tests, it missed measured formation enthalpies by 0.08 eV per atom and volumes by 2% on average. Its competing phases and elements may have used any of our builds. Put on one zero, their energies agreed within 0.13 meV per atom in nine of ten, but about one magnetic run in fifty ended in another state."}, "notes": ["A learned potential took the relaxation's first steps, and DFT finished it. No distortion of lower symmetry was looked for, except any that an order of spins or orbitals brings, so the crystal may be unstable against one.", "The hull is built from a list of measured and predicted phases of these elements, in the same method. Most of those were relaxed by a learned potential and then loosely by DFT, which in a few left the potential's cell as it was.", "In our tests the cohesive energies of 22 transition metals missed by 0.4 eV per atom on average, and a compound carries its elements' errors in proportion.", "The states at the Fermi level are averaged over about 0.1 eV.", "A label such as Ti1 counts that element's sites, in the structure's order.", "The formation energy is relative to hcp Mg, ω-Ti (lower in r²SCAN than its usual form) and ferromagnetic fcc Ni.", "Our list of phases has no other structure of this formula, so none was compared."], "caution": "Some of these results are doubtful; see the notes after them.", "values": {"formation_energy_eV_per_atom": -0.328, "energy_above_hull_meV_per_atom": 45, "cohesive_energy_eV_per_atom": 4.62, "band_gap_eV": 0.0, "states_at_fermi_level_per_eV_per_atom": 0.75, "unenhanced_sommerfeld_coefficient_mJ_per_K2_per_mol_of_atoms": 1.76, "density_g_per_cm3": 6.2, "volume_Å3_per_atom": 13.48, "magnetic_order": "antiferromagnetic", "kind_of_order_is_decided_in_this_method": false, "net_moment_μB_per_formula_unit": 0.0, "dimensions_of_bonding": 3, "is_polar": false, "nearest_neighbours_Å": {"Ti–Ni": 2.43, "Mg–Ni": 2.66}, "neighbours": {"Mg": "8 Ni (6 at 2.66 and 2 at 2.79 Å) and 6 Ti at 2.96 Å", "Ti1": "8 Ni (2 at 2.43 and 6 at 2.54 Å) and 6 Ti at 3.04 Å", "Ti2": "8 Ni at 2.51 to 2.72 Å, 3 Mg at 2.96 Å and 3 Ti at 3.04 Å", "Ni1": "7 Ti (1 at 2.51, 3 at 2.54 and 3 at 2.69 Å), 1 Mg at 2.79 Å and 6 Ni (3 at 2.81 and 3 at 3.00 Å)", "Ni2": "5 Ti (1 at 2.43, 3 at 2.52 and 1 at 2.72 Å), 3 Mg at 2.66 Å and 3 Ni at 3.00 Å"}, "lowest_mixture_of_other_formulas": [{"formula": "TiNi", "space_group": "Cmcm", "share_of_atoms": 0.583, "formation_energy_eV_per_atom": -0.4, "structure_is_from": "the Materials Project"}, {"formula": "Mg3TiNi2", "space_group": "Fd-3m", "share_of_atoms": 0.25, "formation_energy_eV_per_atom": -0.249, "structure_is_from": "the Materials Project"}, {"formula": "TiNi3", "space_group": "P6_3/mmc", "share_of_atoms": 0.167, "formation_energy_eV_per_atom": -0.465, "structure_is_from": "the Materials Project"}], "energy_above_that_mixture_meV_per_atom": 45}, "structure": {"cell": {"a": 4.229, "c": 20.882}, "sites": [["Mg", "3a", 0, 0, 0], ["Ti", "3b", 0, 0, 0.5], ["Ti", "6c", 0, 0, 0.2535], ["Ni", "6c", 0, 0, 0.1334], ["Ni", "6c", 0, 0, 0.3835]], "relaxed_in": "r²SCAN", "before_relaxation": {"source": "a calculated one from the Alexandria database", "space_group": "R-3m", "cell": {"a": 4.258, "c": 21.094}, "sites": [["Mg", "3a", 0, 0, 0], ["Ti", "3b", 0, 0, 0.5], ["Ti", "6c", 0, 0, 0.2533], ["Ni", "6c", 0, 0, 0.1333], ["Ni", "6c", 0, 0, 0.3832]]}}, "notes_on_the_results": {"notes": ["The relaxed crystal is itself among the listed phases, one from Alexandria.", "The magnetic order is undecided, since the lowest states are too close to rank with confidence. Only some starts reach its moments, and DFT often gives such a metal moments that the real one lacks, so this one's may not be real."]}, "run_times": {"relaxation_and_ground_state": ["The learned potential PET-OMat, first guess at the structure, which DFT may not use (8 atoms): 11 s on 4 vCPUs (AMD EPYC).", "r²SCAN single point, 11 runs: from 6 s (8 atoms, 392 k-points, light settings) to 79 s (8 atoms, 864 k-points, spin-polarised) on 4 vCPUs (AMD EPYC), summing to 3.8 min.", "r²SCAN single point, 4 runs (16 atoms, 196 k-points, spin-polarised, light settings): 20 to 35 s each on 16 vCPUs (AMD EPYC), summing to 1.9 min.", "r²SCAN relaxation (8 atoms, 392 k-points, 6 steps): 16 s on 4 vCPUs (AMD EPYC).", "r²SCAN single point with band energies (8 atoms, 864 k-points, bands at 213 k-points, spin-polarised): 24 s on 16 vCPUs (AMD EPYC).", "Together these used 54 vCPU-minutes."]}}